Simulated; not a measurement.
{"series": "β-Hydride elimination from X in MoX5, in the gas", "what_changes": "the ligand X", "about": "These values are gathered from the members' own records, and the series may have further members that aren't given here. A pair of members is compared in the methods that have both. The methods disagree on it if two put it in opposite orders, each by more than any stated margin, and it's otherwise too close to tell if one is within that margin. Signs are counted likewise. A percentage is null where the mean size is within the margin. Agreement between methods doesn't show that they're right.", "quantities": [{"quantity": "the reaction's enthalpy at 298 K, in kJ/mol", "methods_and_checks": ["Single points, in Gaussian bases, on PBE0-D3(BJ) structures, with shared vibrational and spin–orbit terms. CCSD(T) is in a triple-zeta basis, with MP2's correction to quadruple zeta. A member may never have been made. The check that follows covers only the members that are marked as within it. On 16 measured enthalpies of reductive elimination (of H2, CH4, SiH4 or a halogen, mostly from groups 13 and 14), ωB97M-V is off by a mean of 11 kJ/mol (3.7%), and passes the marks that were set beforehand."], "members": [{"member": "MoEt5 (X = Et)", "ωB97M-V": 78.9, "PBE0-D3(BJ)": 99.4, "r²SCAN-D4": 92.5, "ωB97M(2)": 86.1}, {"member": "Mo(NMe2)5 (X = NMe2, dimethylamido)", "ωB97M-V": 114.6, "PBE0-D3(BJ)": 130.3, "r²SCAN-D4": 136.0, "ωB97M(2)": 132.7}, {"member": "Mo(NEtMe)5 (X = NEtMe, ethylmethylamido)", "ωB97M-V": 92.5, "PBE0-D3(BJ)": 102.4, "r²SCAN-D4": 103.4, "ωB97M(2)": 101.6}, {"member": "Mo(NEt2)5 (X = NEt2, diethylamido)", "ωB97M-V": 64.3, "PBE0-D3(BJ)": 76.6, "r²SCAN-D4": 82.5, "ωB97M(2)": 83.4}, {"member": "Mo(OMe)5 (X = OMe, methoxo)", "ωB97M-V": 189.9, "PBE0-D3(BJ)": 203.0, "r²SCAN-D4": 209.0, "ωB97M(2)": 198.7, "CCSD(T)": 191.9}, {"member": "Mo(OEt)5 (X = OEt, ethoxo)", "ωB97M-V": 167.4, "PBE0-D3(BJ)": 175.5, "r²SCAN-D4": 181.0, "ωB97M(2)": 177.5}, {"member": "Mo(OiPr)5 (X = OiPr, isopropoxo)", "ωB97M-V": 159.5, "PBE0-D3(BJ)": 165.9, "r²SCAN-D4": 169.6, "ωB97M(2)": 171.7}], "agreement": {"margin": 4.0, "all methods": {"on_each_member's_sign": {"agree": 7, "disagree": 0}, "on_each_pair's_order": {"agree": 19, "disagree": 0, "too_close_to_tell": 2}}, "PBE0-D3(BJ) against ωB97M-V": {"on_each_member's_sign": {"agree": 7, "disagree": 0}, "on_each_pair's_order": {"agree": 20, "disagree": 0, "too_close_to_tell": 1}, "mean_difference": 12.3, "mean_absolute_difference_as_percent_of_the_mean_size": 9.9, "mean_absolute_difference_in_changes_between_members_as_percent_of_their_mean_size": 9.8}, "r²SCAN-D4 against ωB97M-V": {"on_each_member's_sign": {"agree": 7, "disagree": 0}, "on_each_pair's_order": {"agree": 21, "disagree": 0}, "mean_difference": 15.3, "mean_absolute_difference_as_percent_of_the_mean_size": 12.3, "mean_absolute_difference_in_changes_between_members_as_percent_of_their_mean_size": 8.8}, "ωB97M(2) against ωB97M-V": {"on_each_member's_sign": {"agree": 7, "disagree": 0}, "on_each_pair's_order": {"agree": 20, "disagree": 0, "too_close_to_tell": 1}, "mean_difference": 12.1, "mean_absolute_difference_as_percent_of_the_mean_size": 9.8, "mean_absolute_difference_in_changes_between_members_as_percent_of_their_mean_size": 9.2}}}, {"quantity": "the saddle point's enthalpy over the separate reactants at 298 K, in kJ/mol", "methods_and_checks": ["Single points, in Gaussian bases, on PBE0-D3(BJ) structures, with shared vibrational and spin–orbit terms. CCSD(T) is in a triple-zeta basis, with MP2's correction to quadruple zeta. A member may never have been made. The check that follows covers only the members that are marked as within it. A check on 9 measured activation energies (of β-hydride elimination from alkyls of B, Al and Ga, and of the decay of SiH4, Si2H6 and GeH4) missed its marks, as only 5 gave a saddle in PBE0. With ωB97M-V added for such saddles, 9 of the same cases give one, and ωB97M-V is off by a mean of 10 kJ/mol (6.3%), and most on Si2H6, whose saddle lies under its products. Its changes between like molecules are 83% off, and too few are clear for a verdict."], "members": [{"member": "MoEt5 (X = Et)", "ωB97M-V": 92.0, "PBE0-D3(BJ)": 107.9, "r²SCAN-D4": 102.0, "ωB97M(2)": 94.9}, {"member": "Mo(NMe2)5 (X = NMe2, dimethylamido)", "ωB97M-V": 117.7, "PBE0-D3(BJ)": 135.6, "r²SCAN-D4": 124.1, "ωB97M(2)": 126.6}, {"member": "Mo(NEtMe)5 (X = NEtMe, ethylmethylamido)", "ωB97M-V": 115.8, "PBE0-D3(BJ)": 127.5, "r²SCAN-D4": 109.1, "ωB97M(2)": 111.9}, {"member": "Mo(NEt2)5 (X = NEt2, diethylamido)", "ωB97M-V": 157.1, "PBE0-D3(BJ)": 168.2, "r²SCAN-D4": 153.6, "ωB97M(2)": 164.9}, {"member": "Mo(OMe)5 (X = OMe, methoxo)", "note": "In enthalpy the saddle lies below the separate products, so parting those takes more than this barrier. ", "ωB97M-V": 183.0, "PBE0-D3(BJ)": 193.7, "r²SCAN-D4": 187.5, "ωB97M(2)": 188.6, "CCSD(T)": 183.4}, {"member": "Mo(OEt)5 (X = OEt, ethoxo)", "ωB97M-V": 168.1, "PBE0-D3(BJ)": 176.9, "r²SCAN-D4": 172.5, "ωB97M(2)": 176.2}, {"member": "Mo(OiPr)5 (X = OiPr, isopropoxo)", "note": "In enthalpy the saddle lies below the separate products, so parting those takes more than this barrier.", "ωB97M-V": 145.7, "PBE0-D3(BJ)": 157.6, "r²SCAN-D4": 145.4, "ωB97M(2)": 154.5}], "agreement": {"margin": 4.0, "all methods": {"on_each_member's_sign": {"agree": 7, "disagree": 0}, "on_each_pair's_order": {"agree": 20, "disagree": 0, "too_close_to_tell": 1}}, "PBE0-D3(BJ) against ωB97M-V": {"on_each_member's_sign": {"agree": 7, "disagree": 0}, "on_each_pair's_order": {"agree": 20, "disagree": 0, "too_close_to_tell": 1}, "mean_difference": 12.6, "mean_absolute_difference_as_percent_of_the_mean_size": 9.0, "mean_absolute_difference_in_changes_between_members_as_percent_of_their_mean_size": 9.2}, "r²SCAN-D4 against ωB97M-V": {"on_each_member's_sign": {"agree": 7, "disagree": 0}, "on_each_pair's_order": {"agree": 20, "disagree": 0, "too_close_to_tell": 1}, "mean_difference": 2.11, "mean_absolute_difference_as_percent_of_the_mean_size": 3.7, "mean_absolute_difference_in_changes_between_members_as_percent_of_their_mean_size": 17.9}, "ωB97M(2) against ωB97M-V": {"on_each_member's_sign": {"agree": 7, "disagree": 0}, "on_each_pair's_order": {"agree": 20, "disagree": 0, "too_close_to_tell": 1}, "mean_difference": 5.46, "mean_absolute_difference_as_percent_of_the_mean_size": 4.7, "mean_absolute_difference_in_changes_between_members_as_percent_of_their_mean_size": 12.6}}}]}